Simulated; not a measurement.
{"formula": "SrCaMnSe3", "space_group": "Cmcm", "property": "infrared spectrum", "method": {"name": "r²SCAN+rVV10, from the harmonic vibrations at Γ and the Born charges, with those charges from Berry phases, and with the electronic permittivity in HSE06", "program": "dft", "known_error": "In our tests of r²SCAN on 200 measured infrared and Raman lines of 41 crystals, half of the frequencies were within 1.6% and nine in ten within 7%, soft ones worst, but no intensity was compared with a measurement; none of those tests was on a magnet."}, "notes": ["By symmetry, the optical modes are 5Ag + 4B1g + B2g + 5B3g, seen in Raman spectra alone; 6B1u + 6B2u + 4B3u, seen in infrared spectra alone; and 2Au, seen in neither.", "Only a few kinds of bond are examined in naming a mode's motion, so it may also stretch others.", "The magnetic order has less symmetry than the atoms, and the modes are averaged over its domains, so any splitting that it causes is left out.", "The lines are at their harmonic, transverse frequencies. Stability away from Γ wasn't calculated. Intensities are areas, averaged over directions and for a mole of the formula as it's written. A relative one has the largest as 100, and is null where symmetry forbids the line. Brackets give the direction of the field that is absorbed. Only the main shares of the kinetic energy are given.", "The remaining notes are on the crystal's structure and ground state.", "Without a U, the gap in r²SCAN+rVV10 of a compound with moments on an open d shell can be several times too narrow.", "r²SCAN+rVV10 can choose the wrong magnetic order, or give one to a crystal that really has none."], "caution": "Some of these results are doubtful; see the notes after them.", "values": {"infrared_active_lines": 16, "strongest_line_cm-1": 186, "its_intensity_km_per_mol": 313, "total_intensity_km_per_mol": 1209, "highest_polar_longitudinal_frequency_cm-1": 269, "lines": [{"frequency_cm-1": 40, "symmetry": "B1u (∥ c)", "relative_intensity": 5, "raman_active": false, "kinetic_energy": "Se 43%, Sr 38%"}, {"frequency_cm-1": 48, "symmetry": "B3g", "relative_intensity": null, "raman_active": true, "kinetic_energy": "Sr 59%, Se 37%"}, {"frequency_cm-1": 59, "symmetry": "Ag", "relative_intensity": null, "raman_active": true, "kinetic_energy": "Se 46%, Sr 30%, Mn 23%"}, {"frequency_cm-1": 62, "symmetry": "B1g", "relative_intensity": null, "raman_active": true, "kinetic_energy": "Se 42%, Sr 41%, Mn 17%"}, {"frequency_cm-1": 77, "symmetry": "Au", "relative_intensity": null, "raman_active": false, "kinetic_energy": "Se 83%, Ca 17%"}, {"frequency_cm-1": 96, "symmetry": "B3g", "relative_intensity": null, "raman_active": true, "kinetic_energy": "Se 42%, Mn 33%, Sr 25%"}, {"frequency_cm-1": 99, "symmetry": "B1u (∥ c)", "relative_intensity": 17, "raman_active": false, "kinetic_energy": "Se 47%, Sr 37%"}, {"frequency_cm-1": 105, "symmetry": "B3u (∥ a)", "relative_intensity": 2, "raman_active": false, "kinetic_energy": "Se 72%, Mn 21%"}, {"frequency_cm-1": 106, "symmetry": "B1g", "relative_intensity": null, "raman_active": true, "kinetic_energy": "Se 52%, Mn 25%, Sr 23%"}, {"frequency_cm-1": 110, "symmetry": "B3u (∥ a)", "relative_intensity": 18, "raman_active": false, "kinetic_energy": "Sr 76%"}, {"frequency_cm-1": 111, "symmetry": "B2u (∥ b)", "relative_intensity": 1, "raman_active": false, "kinetic_energy": "Se 63%, Mn 20%, Ca 15%"}, {"frequency_cm-1": 111, "symmetry": "B2g", "relative_intensity": null, "raman_active": true, "kinetic_energy": "Se 100%"}, {"frequency_cm-1": 112, "symmetry": "B1u (∥ c)", "relative_intensity": 2, "raman_active": false, "kinetic_energy": "Se 80%"}, {"frequency_cm-1": 122, "symmetry": "B3g", "relative_intensity": null, "raman_active": true, "kinetic_energy": "Se 96%"}, {"frequency_cm-1": 125, "symmetry": "B1g", "relative_intensity": null, "raman_active": true, "kinetic_energy": "Se 63%, Sr 36%"}, {"frequency_cm-1": 125, "symmetry": "Ag", "relative_intensity": null, "raman_active": true, "kinetic_energy": "Sr 61%, Se 32%"}, {"frequency_cm-1": 126, "symmetry": "B2u (∥ b)", "relative_intensity": 53, "raman_active": false, "kinetic_energy": "Sr 72%, Se 26%"}, {"frequency_cm-1": 149, "symmetry": "Ag", "relative_intensity": null, "raman_active": true, "kinetic_energy": "Se 92%"}, {"frequency_cm-1": 150, "symmetry": "B3g", "relative_intensity": null, "raman_active": true, "kinetic_energy": "Se 90%"}, {"frequency_cm-1": 158, "symmetry": "B2u (∥ b)", "relative_intensity": 3, "raman_active": false, "kinetic_energy": "Se 83%"}, {"frequency_cm-1": 165, "symmetry": "Ag", "relative_intensity": null, "raman_active": true, "kinetic_energy": "Se 95%"}, {"frequency_cm-1": 177, "symmetry": "B2u (∥ b)", "relative_intensity": 10, "raman_active": false, "kinetic_energy": "Ca 61%, Se 32%"}, {"frequency_cm-1": 184, "symmetry": "B1u (∥ c)", "relative_intensity": 23, "raman_active": false, "kinetic_energy": "Ca 67%, Se 24%"}, {"frequency_cm-1": 185, "symmetry": "Au", "relative_intensity": null, "raman_active": false, "kinetic_energy": "Ca 83%, Se 17%"}, {"frequency_cm-1": 186, "symmetry": "B3u (∥ a)", "relative_intensity": 100, "raman_active": false, "kinetic_energy": "Ca 77%, Se 22%"}, {"frequency_cm-1": 202, "symmetry": "B1u (∥ c)", "relative_intensity": 88, "raman_active": false, "kinetic_energy": "Ca 63%, Se 28%"}, {"frequency_cm-1": 207, "symmetry": "B1g", "relative_intensity": null, "raman_active": true, "kinetic_energy": "Mn 57%, Se 42%", "motion": "stretches Mn–Se"}, {"frequency_cm-1": 209, "symmetry": "B3u (∥ a)", "relative_intensity": 24, "raman_active": false, "kinetic_energy": "Mn 57%, Se 40%", "motion": "stretches Mn–Se"}, {"frequency_cm-1": 233, "symmetry": "B2u (∥ b)", "relative_intensity": 24, "raman_active": false, "kinetic_energy": "Ca 81%"}, {"frequency_cm-1": 235, "symmetry": "Ag", "relative_intensity": null, "raman_active": true, "kinetic_energy": "Mn 65%, Se 34%", "motion": "stretches Mn–Se"}, {"frequency_cm-1": 249, "symmetry": "B3g", "relative_intensity": null, "raman_active": true, "kinetic_energy": "Mn 62%, Se 36%", "motion": "stretches Mn–Se"}, {"frequency_cm-1": 251, "symmetry": "B1u (∥ c)", "relative_intensity": 0, "raman_active": false, "kinetic_energy": "Mn 48%, Ca 31%, Se 21%", "motion": "stretches Mn–Se"}, {"frequency_cm-1": 257, "symmetry": "B2u (∥ b)", "relative_intensity": 15, "raman_active": false, "kinetic_energy": "Mn 49%, Se 27%, Ca 22%", "motion": "stretches Mn–Se"}]}, "structure": {"cell": {"a": 4.171, "b": 13.65, "c": 11.002}, "sites": [["Sr", "4c", 0, 0.2458, 0.25], ["Ca", "4a", 0, 0, 0], ["Mn", "4c", 0, 0.5268, 0.25], ["Se", "4c", 0, 0.9198, 0.25], ["Se", "8f", 0, 0.3598, 0.5739]], "relaxed_in": "r²SCAN+rVV10", "starting_structure": "a calculated one from the Open Quantum Materials Database"}, "ground_state": {"method": "r²SCAN+rVV10", "program": "dft", "energy_above_hull_meV_per_atom": 58, "magnetic_order": "antiferromagnetic"}, "notes_on_the_results": {"notes": ["Those differ slightly, which adds to the error of any difference between the runs, and can by itself fail a check.", "The field's k-mesh was a little too coarse. So HSE06's response is corrected by half of the change that PBEsol+U shows from that mesh to a converged one, since HSE06's electronic permittivity changed by about that share in our tests. Uncorrected, the mean electronic permittivity is 5.15. In our tests HSE06's electronic permittivity was 5% below the measured one in MnO, and 7 to 25% below PBEsol+U's in four oxides.", "The second strongest line, at 202 cm⁻¹, is 88% as strong as the strongest, so a small error could make them change places.", "The Born charges, as means over directions and each element's atoms, are 2.67 for Sr, 2.13 for Ca, 1.49 for Mn and −2.10 for Se. A line's dipole needn't follow from the mean Born charges, since their principal values run from 1.40 to 2.64 for Ca and from −2.67 to −1.75 for Se."]}, "run_times": {"this_property": ["r²SCAN+rVV10 finite-difference Γ-point phonons with their ground state (24 atoms, 24 k-points, spin-polarised): 21 min on 16 vCPUs (Intel Xeon).", "r²SCAN+rVV10 single point with Berry-phase polarisation, 22 runs (24 atoms, 48 k-points, spin-polarised): 25 s to 2.1 min each on 16 vCPUs, summing to 28 min.", "HSE06 single point (24 atoms, 8 k-points, spin-polarised): 62 s on 16 vCPUs (Intel Xeon).", "HSE06 DFPT permittivity and Born charges with their ground state (24 atoms, 8 k-points, spin-polarised): 42 min on 32 vCPUs (Intel Xeon).", "PBEsol+U single point (24 atoms, 20 k-points, spin-polarised): 36 s on 4 vCPUs (AMD EPYC).", "PBEsol+U single point (24 atoms, 72 k-points, spin-polarised): 26 s on 16 vCPUs (Intel Xeon).", "PBEsol+U single point with band energies, 2 runs (24 atoms, 72 k-points, spin-polarised): 48 s (bands at 19 k-points) and 95 s (bands at 69 k-points) on 16 vCPUs (Intel Xeon).", "PBEsol+U DFPT permittivity and Born charges with their ground state (24 atoms, 8 k-points, spin-polarised): 5.1 min on 16 vCPUs (Intel Xeon).", "PBEsol+U DFPT permittivity and Born charges with their ground state (24 atoms, 24 k-points, further k-points of its own for the field's response, spin-polarised): 3.5 min on 16 vCPUs (Intel Xeon).", "Together these used 39 vCPU-hours."]}}